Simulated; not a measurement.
{"formula": "RbAlTi3O8", "space_group": "Cm", "property": "refractive index and optical absorption", "method": {"name": "r²SCAN by independent particles, moved to HSE06's gap, without excitons, local fields, phonons or spin–orbit coupling", "program": "dft", "known_error": "In our tests on 54 crystals with direct gaps over 1.2 eV, it missed the refractive index measured below the gap by 3% on average, while Abbe numbers were about a quarter too high, and absorption near the edge was often only half the measured."}, "notes": ["The onsets share the error of HSE06's gap. In our tests on 35 oxides of early transition metals to which it gave over 4 eV, HSE06's gap was always wider than the measured one, mostly an edge of absorption, by 1.0 eV on average.", "Coordinates of k are in the reciprocal axes of the conventional cell.", "The remaining notes are on the crystal's structure and ground state.", "In a wide-gap oxide of Ti, V, Nb, Ta, Mo or W, the gap in r²SCAN is typically 0 to 15% below the measured edge of absorption, by our tests."], "structure": {"cell": {"a": 14.151, "b": 2.962, "c": 10.015, "beta": 134.81}, "sites": [["Rb", "2a", 0, 0, 0], ["Al", "2a", 0.1464, 0, 0.8112], ["Ti", "2a", 0.3352, 0, 0.4891], ["Ti", "2a", 0.6585, 0, 0.5168], ["Ti", "2a", 0.8345, 0, 0.164], ["O", "2a", 0.0359, 0, 0.3675], ["O", "2a", 0.292, 0, 0.6401], ["O", "2a", 0.3276, 0, 0.2872], ["O", "2a", 0.3372, 0, 0.0386], ["O", "2a", 0.6506, 0, 0.9427], ["O", "2a", 0.6593, 0, 0.7024], ["O", "2a", 0.7058, 0, 0.3624], ["O", "2a", 0.9607, 0, 0.6266]], "relaxed_in": "r²SCAN", "starting_structure": "a calculated one from the Materials Project"}, "values": {"refractive_index_at_long_wavelengths": 2.12, "electronic_permittivity": 4.48, "refractive_index_at_589_nm": 2.18, "refractive_index_at_589_nm_by_polarisation": {"nearly perpendicular to the bc plane": 2.12, "at 9° from c": 2.15, "along b": 2.27}, "birefringence_at_long_wavelengths": 0.137, "birefringence_at_589_nm": 0.152, "abbe_number": 24, "onset_of_direct_absorption_at_1_per_μm_eV": 4.33, "onset_above_band_gap_eV": 0.08, "onset_of_direct_absorption_at_10_per_μm_eV": 4.65, "direct_absorption_at_589_nm_per_μm": 0, "efficiency_of_an_ideal_solar_cell_0.5_μm_thick_by_direct_absorption_percent": 0.0}, "ground_state": {"method": "r²SCAN", "program": "dft", "energy_above_hull_meV_per_atom": 21, "magnetic_order": "none"}, "notes_on_the_results": {"notes": ["Every transition is moved up by 1.21 eV, which makes the least direct gap 4.28 eV, as in HSE06. The band gap in HSE06 is 4.26 eV, and without phonons nothing is absorbed between the two.", "The transition across r²SCAN's least direct gap, at a point near k = (0.69, 0, −0.39), is weak: its Kane energy 2|p|²/m is 0.11 eV, as a mean over polarisations. The first transition at that point whose mean Kane energy is 1 eV or more lies 1.09 eV higher.", "Some polarisation reaches 1 per μm at 4.29 eV, and at 4.48 eV all of them do, a spread of 0.19 eV. The first polarisation lies nearly perpendicular to the ab plane and the last along b, 90° apart.", "Up to 11 eV, the mean ε₂, smoothed by 0.1 eV, has peaks of 6.3 at 5.5 eV and 6.8 at 9.0 eV.", "The remaining notes are on the crystal's structure and ground state.", "The crystal's relaxation began in space group P1 with 13 atoms in the primitive cell, and ended within 0.03 Å of the higher symmetry of space group Cm."]}, "run_times": {"this_property": ["HSE06 single point with band energies (13 atoms, 48 k-points, bands at 4 k-points): 12 s on 16 vCPUs (AMD EPYC).", "r²SCAN single point with independent-particle optics (13 atoms, 120 k-points, 98 bands, k·p interpolation between the k-points): 66 s on 4 vCPUs (Intel Xeon 6975P-C).", "r²SCAN single point with independent-particle optics (13 atoms, 120 k-points, 1 k-point for the optics, 35 empty bands): 28 s on 4 vCPUs (Intel Xeon 6975P-C).", "Together these used 9.5 vCPU-minutes."]}}